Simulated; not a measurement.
{"formula": "Zr2Ir", "space_group": "I4/mcm", "property": "electric field gradients and quadrupole couplings", "method": {"name": "r²SCAN", "program": "dft", "known_error": "These runs use's own PAW data, which differ from the ground state's."}, "notes": ["The gradients are for atoms at rest. Vzz is the tensor's principal value of largest size. A coupling is the size of eQVzz/h, for the isotope's tabulated quadrupole moment Q (Stone, IAEA, INDC(NDS)-0833, 2021).", "Spin–orbit coupling is left out, which can move the gradients at and beside Ir. In our tests it moved some heavy elements' by next to nothing, and Bi's in Bi₂Se₃ by over half.", "The remaining notes are on the crystal's structure and ground state.", "A real form can lie above another if it is made at high pressure or temperature. DFT can also misrank two forms, as r²SCAN puts rutile above anatase, and hcp Co above bcc."], "caution": "Some of these results are doubtful; see the notes after them.", "values": {"sites": {"Zr": {"Vzz_1e21_V_per_m2": 10.6, "asymmetry": 0.84, "isotope": "91Zr", "quadrupole_coupling_size_MHz": 45.1, "highest_NQR_line_MHz": 12.3}, "Ir": {"Vzz_1e21_V_per_m2": -15.5, "asymmetry": 0.0, "Vzz_axis": "along c (towards a neighbouring Ir)", "isotope": "191Ir", "quadrupole_coupling_size_MHz": 305, "highest_NQR_line_MHz": 153}}}, "structure": {"cell": {"a": 6.501, "c": 5.779}, "sites": [["Zr", "8h", 0.1735, 0.6735, 0], ["Ir", "4a", 0, 0, 0.25]], "relaxed_in": "r²SCAN", "starting_structure": "a calculated one from the Materials Project"}, "ground_state": {"method": "r²SCAN", "program": "dft", "energy_above_hull_meV_per_atom": 33, "magnetic_order": "none"}, "notes_on_the_results": {"notes": ["By Löwdin's projections in the DFT code, Ir's d orbitals hold 7.98 electrons, and dxy + dx²−y² − (dxz + dyz)/2 − dz² is +0.06, with z along the axis of Vzz. These counts move charge from anions to cations, so they compare only between sites with like neighbours, and to about 0.03 electron. A positive imbalance makes Vzz more positive, but uneven p orbitals, which aren't counted, often outweigh it.", "The gradient at Ir is less sure than the known error says.", "At Zr, a coarser mesh of k-points may change the gradient by up to a quarter, or by 0.04 × 10²¹ V/m² where it is small.", "Where the asymmetry is near 1, Vzz's sign and axis say little.", "The remaining notes are on the crystal's structure and ground state.", "The crystal lies 33 meV per atom above another structure of this formula, one from Alexandria in space group Pnma."]}, "run_times": {"this_property": ["r²SCAN single point with electric field gradients (6 atoms, 15×15×15 k-mesh): 64 s on 4 vCPUs (Intel Xeon).", "r²SCAN single point with electric field gradients on a coarser k-mesh as a check (6 atoms, 1,536 k-points): 16 s on 4 vCPUs (Intel Xeon).", "r²SCAN single point (6 atoms, 9×9×9 k-mesh): 10 s on 4 vCPUs (AMD EPYC).", "Together these used 6.0 vCPU-minutes."]}}